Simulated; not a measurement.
{"formula": "AsS2", "space_group": "P2_1", "property": "point defect", "of": {"defect": "P on S's site", "site": ["S", "2a", 0.3957, 0.8154, 0.2457]}, "method": {"name": "r²SCAN+rVV10 supercell at one k-point, searched from several starting structures in PBEsol, corrected for its size, and set against HSE06's band edges", "program": "VASP 6.6.1, with our DFT code for the band edges and the permittivity, and pydefect 0.10.1 for the correction", "known_error": "Twenty-four acceptors' levels were 0.26 eV from measured ones on average, and mostly too deep; formation energies were 0.5 eV off for Schottky and Frenkel pairs, nearly all in halides, and a like calculation of neutral oxygen vacancies was 0.8 eV off."}, "notes": ["Charges from +1 to −1 were calculated, in a supercell of 72 atoms whose images lie 10.0 Å apart. There, at one mean-value k-point, away from Γ, VASP relaxed ten defect structures with PBEsol, and then, with r²SCAN+rVV10, the best at each charge that the defect held. A relaxation stops, often at its first step in the second functional, once it is predicted to gain under 4 meV more in the first or 8 meV in the second, and that gain is counted. One that runs out of steps may have up to 50 meV left. The size correction (after Kumagai and Oba) uses a static permittivity of 7.4 to 13.7 by axis. Of three sites it is on the one that is lowest at a charge of −1, by 0.64 and 0.67 eV in PBEsol. Its other charges were started only there, and on another site its levels may differ. Of the eight sites that S has, only three were calculated.", "Only the nearest neighbours are listed, so longer bonds may be left out.", "The remaining notes are on the crystal's structure and ground state.", "The gap in r²SCAN+rVV10 is typically 20 to 30% too narrow, by our tests."], "caution": "The crystal's structure or ground state is in some doubt; see the notes after the results.", "values": {"host_band_gap_eV": 2.06, "stable_charges": [1, -1], "further_charges_may_be_stable": true, "transition_levels": [{"charges": "+1/-1", "above_valence_band_eV": 0.69, "below_conduction_band_eV": 1.36}], "formation_energy_with_fermi_level_at_valence_band_top_eV": {"+1": 1.26, "0": 1.96, "-1": 2.65}, "formation_energy_with_fermi_level_in_mid_gap_eV": 1.62, "growth_for_these_energies": {"favours_the_defect": "most", "chemical_potentials_from_elements_at_0_K_eV": {"P": -1.0, "S": 0.0}, "in_equilibrium_with": ["the phases into which the crystal would decompose, in its place", "solid As₂S₃ from the Materials Project", "solid AsPS₄ (structure by analogy)"]}, "capture_of_a_carrier": {"charge_before": 0, "captures": "electron", "zero_phonon_line_eV": 1.37, "relaxation_energy_eV": 0.6, "mean_phonon_energy_meV": 21, "huang_rhys_factor": 28.7, "classical_barrier_to_nonradiative_capture_eV": 0.25, "emission_peak_if_radiative_eV": 0.77, "emission_width_at_300_K_eV": 0.43}}, "structure": {"cell": {"a": 7.154, "b": 10.007, "c": 7.922, "beta": 106.16}, "sites": [["As", "2a", 0.0355, 0, 0.3759], ["As", "2a", 0.1107, 0.5092, 0.1562], ["As", "2a", 0.2676, 0.2839, 0.9375], ["As", "2a", 0.4055, 0.2906, 0.4684], ["S", "2a", 0.0509, 0.2848, 0.6594], ["S", "2a", 0.0532, 0.2877, 0.1117], ["S", "2a", 0.237, 0.9742, 0.6592], ["S", "2a", 0.2693, 0.0007, 0.2194], ["S", "2a", 0.3186, 0.5054, 0.9783], ["S", "2a", 0.3191, 0.5065, 0.4359], ["S", "2a", 0.3616, 0.7885, 0.6858], ["S", "2a", 0.3957, 0.8154, 0.2457]], "relaxed_in": "r²SCAN+rVV10", "starting_structure": "a calculated one from the Materials Project"}, "ground_state": {"method": "r²SCAN+rVV10", "program": "our DFT code", "energy_above_hull_meV_per_atom": 18, "magnetic_order": "none"}, "notes_on_the_results": {"notes": ["Aligned by the mean electrostatic potential, HSE06's valence-band top lies 0.31 eV below r²SCAN+rVV10's, and its conduction-band bottom 0.31 eV above r²SCAN+rVV10's, whose gap is 1.43 eV with the supercell's settings. Unless it is said below, a deep level stays put while those edges move, so its depth changes by that edge's shift.", "The level (+1/−1) takes more than one electron at once, but there the charge 0 lies 0.01 eV higher, so near that a negative U isn't shown.", "At a charge of −1, it has 1 S at 2.11 Å and 2 As at 2.38 to 2.51 Å, where S had 1 S at 2.05 Å and 1 As at 2.33 Å. At a charge of +1, it has 2 S at 2.06 to 2.13 Å and 1 As at 2.34 Å, where S had 1 S at 2.05 Å and 1 As at 2.33 Å, and lies 1.2 Å off the site, and one As atom has moved 0.8 Å away from the defect's site.", "These energies put the crystal 18 meV per atom above its competing phases of other formulas, which is within the functional's error, so it is taken as level with them, which narrows the chemical potentials' range or fixes them.", "At a charge of 0 the defect can capture an electron from the conduction-band bottom, which frees 1.37 eV. The atoms then move, by 5.6 amu^½ Å in mass-weighted distance, and give 0.60 eV to phonons, so the emission peaks at 0.77 eV. Of that relaxation, 0.10 eV is the correction for the cell's size, mostly for the ions' polarisation beyond it. The motion and its forces are only those within the cell. By the forces that set off that motion, the phonons' mean energy is 21 meV, and so the Huang–Rhys factor is 29. That makes the band 0.26 eV wide at half its height in the cold, and 0.43 eV at 300 K. The two states' parabolas cross 0.25 eV up, which is the classical barrier to capture without light. Any error in HSE06's gap passes into these energies. This capture is at the level (0/−1), 0.68 eV above the valence-band top and 1.37 eV below the conduction-band bottom. That isn't among the levels above, since the state at a charge of 0 misses being stable by 0.01 eV where it comes nearest. In that state, with one unpaired electron and 57% of the atoms' spin on one P, it has 1 S at 2.05 Å and 1 As at 2.39 Å, where S had 1 S at 2.05 Å and 1 As at 2.33 Å. Stiff modes rule the phonons' mean energy, so the Huang–Rhys factor is a lower bound. In our tests in GaN, this method's emission peaks were 0.15 to 0.9 eV too low.", "The remaining notes are on the crystal's structure and ground state.", "Only estimates put some other structures of this formula higher, so one may still be lower. They rest partly on a stored DFT result in ABINIT's r²SCAN, shifted by a fit to the scale of our DFT code's r²SCAN+rVV10, and partly on a structure that a learned potential relaxed, and DFT didn't."]}, "run_times": {"this_property": ["Our DFT code, r²SCAN single point (24 atoms, 20 k-points): 17 s on 4 vCPUs (AMD EPYC).", "Our DFT code, r²SCAN single point (24 atoms, 72 k-points): 19 s on 16 vCPUs (AMD EPYC).", "Our DFT code, r²SCAN single point with band energies, 2 runs (24 atoms): 12 s (40 k-points, bands at 4 k-points) and 29 s (20 k-points, bands at 69 k-points) on 16 vCPUs (AMD EPYC).", "Our DFT code, r²SCAN single point with band energies (24 atoms, 20 k-points, bands at 5 k-points): 25 s on 4 vCPUs (AMD EPYC).", "Our DFT code, HSE06 single point (24 atoms, 36 k-points): 2.6 min on 32 vCPUs (AMD EPYC).", "Our DFT code, r²SCAN DFPT Γ-point phonons, permittivity and Born charges with their ground state (24 atoms, 40 k-points, 40-point k-mesh for the density and further k-points of its own for the field's response): 3.9 min on 16 vCPUs (AMD EPYC).", "pydefect, finite-size charge corrections, 11 runs: 2 to 4 s each on 4 vCPUs, summing to 29 s.", "Its runs, timed or not, include those on the perfect crystal, and any on an element, but not those behind its hull of competing phases."]}}